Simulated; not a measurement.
{"formula": "La6RhIr2N", "space_group": "R3", "property": "electric field gradients and quadrupole couplings", "method": {"name": "r²SCAN", "program": "dft", "known_error": "These runs use's own PAW data, which differ from the ground state's."}, "notes": ["The gradients are for atoms at rest. Vzz is the tensor's principal value of largest size. A coupling is the size of eQVzz/h, for the isotope's tabulated quadrupole moment Q (Stone, IAEA, INDC(NDS)-0833, 2021). A site's number counts its element's sites in the structure's order.", "Spin–orbit coupling is left out, which can move the gradients at and beside Ir. In our tests it moved some heavy elements' by next to nothing, and Bi's in Bi₂Se₃ by over half."], "caution": "Some of these results are doubtful; see the notes after them.", "values": {"sites": {"La1": {"Vzz_1e21_V_per_m2": 9.94, "asymmetry": 0.75, "isotope": "139La", "quadrupole_coupling_size_MHz": 49.5, "highest_NQR_line_MHz": 9.97}, "La2": {"Vzz_1e21_V_per_m2": -20.5, "asymmetry": 0.42, "isotope": "139La", "quadrupole_coupling_size_MHz": 102, "highest_NQR_line_MHz": 21.5}, "Rh": {"Vzz_1e21_V_per_m2": -3.71, "asymmetry": 0.0}, "Ir1": {"Vzz_1e21_V_per_m2": -6.67, "asymmetry": 0.0, "Vzz_axis": "along c", "isotope": "191Ir", "quadrupole_coupling_size_MHz": 132, "highest_NQR_line_MHz": 65.8}, "Ir2": {"Vzz_1e21_V_per_m2": -11.3, "asymmetry": 0.0, "Vzz_axis": "along c", "isotope": "191Ir", "quadrupole_coupling_size_MHz": 224, "highest_NQR_line_MHz": 112}, "N": {"Vzz_1e21_V_per_m2": -0.08, "asymmetry": 0.0, "isotope": "14N", "quadrupole_coupling_size_MHz": 0.038, "highest_NQR_line_MHz": 0.029}}}, "structure": {"cell": {"a": 7.054, "c": 19.491}, "sites": [["La", "9b", 0.0108, 0.7061, 0], ["La", "9b", 0.0348, 0.3473, 0.5055], ["Rh", "3a", 0, 0, 0.4129], ["Ir", "3a", 0, 0, 0.1026], ["Ir", "3a", 0, 0, 0.5917], ["N", "3a", 0, 0, 0.9091]], "relaxed_in": "r²SCAN", "starting_structure": "a calculated one from the Alexandria database"}, "ground_state": {"method": "r²SCAN", "program": "dft", "energy_above_hull_meV_per_atom": 98, "magnetic_order": "none"}, "notes_on_the_results": {"notes": ["By Löwdin's projections in the DFT code, Ir1's d orbitals hold 8.13 electrons, and dxy + dx²−y² − (dxz + dyz)/2 − dz² is +0.02, with z along the axis of Vzz; Ir2's d orbitals hold 8.10 electrons, and dxy + dx²−y² − (dxz + dyz)/2 − dz² is 0.00, with z along the axis of Vzz. These counts move charge from anions to cations, so they compare only between sites with like neighbours, and to about 0.03 electron. A positive imbalance makes Vzz more positive, but uneven p orbitals, which aren't counted, often outweigh it.", "The gradient at Ir1 and Ir2 is less sure than the known error says.", "At La1, La2, Rh and N, a coarser mesh of k-points may change the gradient by up to a quarter, or by 0.04 × 10²¹ V/m² where it is small."]}, "run_times": {"this_property": ["r²SCAN single point with electric field gradients (10 atoms, 12×12×12 k-mesh): 4.7 min on 16 vCPUs (Intel Xeon).", "r²SCAN single point with electric field gradients on a coarser k-mesh as a check (10 atoms, 9×9×9 k-mesh): 3.3 min on 4 vCPUs (Intel Xeon).", "r²SCAN single point (10 atoms, 7×7×7 k-mesh): 37 s on 16 vCPUs (Intel Xeon).", "Together these used 98 vCPU-minutes."]}}